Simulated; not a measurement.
{"formula": "NaP15", "space_group": "P-1", "property": "spin–orbit splittings at the band edges", "method": {"name": "r²SCAN with spin–orbit coupling", "program": "dft", "known_error": "In our tests on 11 semiconductors with no atom heavier than tellurium, r²SCAN's split-off energies were typically 5% under the measured ones (in Carrier and Wei, arXiv:cond-mat/0403409), while its gaps are usually too narrow, and its spin splittings have had only one test against measurement (Sakano et al., arXiv:1205.3005)."}, "notes": ["The bands, and so the gap, were made self-consistent with spin–orbit coupling, with no atom moved.", "The crystal has an inversion, which with time reversal keeps every level twofold, so no band's spins are split.", "Coordinates of k are in the reciprocal axes of the conventional cell.", "The remaining notes are on the crystal's structure and ground state.", "The gap in r²SCAN+rVV10 is typically 20 to 30% too narrow, by our tests."], "values": {"r²SCAN_gap_without_the_coupling_eV": 1.55, "r²SCAN_gap_with_the_coupling_eV": 1.55, "valence_top_at": "near k = (0, 0.29, 0.33)", "conduction_bottom_at": "near k = (0.48, −0.42, 0.29)", "valence_spin_splitting_meV": 0, "valence_spin_splitting_coefficient_α_eV_Å": 0, "conduction_spin_splitting_meV": 0, "conduction_spin_splitting_coefficient_α_eV_Å": 0}, "structure": {"cell": {"a": 6.965, "b": 9.101, "c": 11.546, "alpha": 92.58, "beta": 100.03, "gamma": 106.96}, "sites": [["Na", "2i", 0.2109, 0.2113, 0.4985], ["P", "2i", 0.0122, 0.3392, 0.9037], ["P", "2i", 0.0221, 0.4446, 0.3361], ["P", "2i", 0.0193, 0.9013, 0.1614], ["P", "2i", 0.1073, 0.9133, 0.3515], ["P", "2i", 0.1054, 0.758, 0.7959], ["P", "2i", 0.2147, 0.5945, 0.2312], ["P", "2i", 0.2582, 0.4796, 0.6703], ["P", "2i", 0.2859, 0.8635, 0.6662], ["P", "2i", 0.3074, 0.9883, 0.0942], ["P", "2i", 0.3119, 0.4533, 0.8631], ["P", "2i", 0.3382, 0.6885, 0.9326], ["P", "2i", 0.3487, 0.8082, 0.3556], ["P", "2i", 0.3765, 0.2377, 0.1354], ["P", "2i", 0.4656, 0.0804, 0.7726], ["P", "2i", 0.4937, 0.7152, 0.6716]], "relaxed_in": "r²SCAN+rVV10", "starting_structure": "a calculated one from the Materials Project"}, "ground_state": {"method": "r²SCAN+rVV10", "program": "dft", "energy_above_hull_meV_per_atom": 0, "magnetic_order": "none"}, "notes_on_the_results": {"notes": ["Without the coupling, neither edge is a threefold level that lies clear of the other bands, so no split-off energy is given."]}, "run_times": {"this_property": ["r²SCAN single point, 2 runs (32 atoms): 8 s (18 k-points) and 24 s (72 k-points) on 16 vCPUs (AMD EPYC).", "r²SCAN single point with band energies, 3 runs (32 atoms, 18 k-points): from 15 s (bands at 30 k-points) to 31 s (bands at 96 k-points) on 16 vCPUs (AMD EPYC), summing to 71 s.", "r²SCAN+SOC single point with band energies (32 atoms, 18 k-points, with a search for the band edges over many further k-points): 31 s on 16 vCPUs (AMD EPYC).", "Together these used 36 vCPU-minutes."]}}